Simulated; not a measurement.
{"formula": "HoFe2Ge2", "space_group": "I4/mmm", "property": "Bader charges", "method": {"name": "r²SCAN, with Bader's analysis of the density", "program": "our DFT code", "known_error": "In our tests on ten compounds of lanthanides with 4f in the core, our DFT code's charge on the lanthanide was 0.03 to 0.08 e higher than VASP's, and no other element's differed by more."}, "notes": ["A Bader charge is not an oxidation state: in a salt it's usually smaller, and in an alloy it also counts how the atoms share the space.", "Our own script averages the atoms' charges, and gives any maximum of the density on a bond between two like atoms of a non-metal or metalloid to those atoms.", "Electrons between the atoms, as in an electride, count as an atom's unless the density has a maximum there.", "The remaining notes are on the crystal's structure and ground state.", "Ho is calculated as trivalent, with its 4f electrons held in the core, so their moment and levels are left out. Its PAW file is pslibrary's, regenerated with an added f projector that was set by agreement with VASP.", "r²SCAN can give a metal moments that are too large, or that the real one lacks, and can choose the wrong order."], "values": {"mean_charges_e": {"Ho": 1.59, "Fe": 0.17, "Ge": -0.97}, "mean_basin_volumes_Å3": {"Ho": 15.9, "Fe": 13.5, "Ge": 19.8}}, "structure": {"cell": {"a": 3.899, "c": 10.855}, "sites": [["Ho", "2a", 0, 0, 0], ["Fe", "4d", 0, 0.5, 0.25], ["Ge", "4e", 0, 0, 0.3864]], "relaxed_in": "r²SCAN", "starting_structure": "a calculated one from the Materials Project"}, "ground_state": {"method": "r²SCAN", "program": "our DFT code", "energy_above_hull_meV_per_atom": 0, "magnetic_order_without_4f_moments": "ferromagnetic"}, "run_times": {"this_property": ["Our DFT code, r²SCAN single point with Bader charges (5 atoms, 1,568 k-points, spin-polarised): 49 s on 4 vCPUs (AMD EPYC)."]}}